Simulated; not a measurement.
{"formula": "CuHg2GaSe4", "space_group": "I-42m", "property": "relaxed structure and formation energy", "method": {"name": "r²SCAN+rVV10", "program": "dft", "known_error": "On compounds with a large volume per atom in our tests, it missed measured formation enthalpies by 0.06 eV per atom and volumes by 1.7% on average. Its competing phases and elements may have used any of our builds. Put on one zero, their energies agreed within 0.13 meV per atom in nine of ten, but about one magnetic run in fifty ended in another state."}, "notes": ["A learned potential took the relaxation's first steps, and DFT finished it. No distortion of lower symmetry was looked for, except any that an order of spins or orbitals brings, so the crystal may be unstable against one.", "The values with spin–orbit coupling rest on a further run, with no atom moved. All the others leave it out.", "The hull is built from a list of measured and predicted phases of these elements, in the same method. Most of those were relaxed by a learned potential and then loosely by DFT, which in a few left the potential's cell as it was.", "In our tests the cohesive energies of 22 transition metals missed by 0.4 eV per atom on average, and a compound carries its elements' errors in proportion.", "Our list of phases has no other structure of this formula, so none was compared.", "r²SCAN+rVV10 puts Cu's and Ag's filled d levels too high, so such a compound's gap is typically 0.6 to 1.1 eV too narrow, and can close."], "caution": "Some of these results are doubtful; see the notes after them.", "structure": {"cell": {"a": 5.789, "c": 11.952}, "sites": [["Cu", "2a", 0, 0, 0], ["Hg", "4d", 0, 0.5, 0.25], ["Ga", "2b", 0, 0, 0.5], ["Se", "8i", 0.2486, 0.2486, 0.1085]], "relaxed_in": "r²SCAN+rVV10", "before_relaxation": {"source": "a calculated one, made by putting other elements into a structure from the Materials Project or the Crystallography Open Database and relaxing it with the learned potential PET-OMat", "space_group": "I-42m", "cell": {"a": 5.946, "c": 11.968}, "sites": [["Cu", "2a", 0, 0, 0], ["Hg", "4d", 0, 0.5, 0.25], ["Ga", "2b", 0, 0, 0.5], ["Se", "8i", 0.2482, 0.2482, 0.1085]]}}, "values": {"formation_energy_eV_per_atom": -0.383, "energy_above_hull_meV_per_atom": 24, "cohesive_energy_eV_per_atom": 2.81, "band_gap_eV": 0.0, "states_at_fermi_level_per_eV_per_atom": 0.003, "unenhanced_sommerfeld_coefficient_mJ_per_K2_per_mol_of_atoms": 0.008, "density_g_per_cm3": 7.05, "volume_Å3_per_atom": 25.04, "magnetic_order": "none", "formation_energy_with_spin_orbit_eV_per_atom": -0.389, "band_gap_with_spin_orbit_eV": 0.0, "states_at_fermi_level_with_spin_orbit_per_eV_per_atom": 0.0, "dimensions_of_bonding": 3, "is_polar": false, "nearest_neighbours_Å": {"Cu–Se": 2.41, "Ga–Se": 2.43, "Hg–Se": 2.65}, "neighbours": {"Cu": "4 Se at 2.41 Å [CuSe₄ tetrahedron, angles 107 to 115°]", "Hg": "4 Se at 2.65 Å [HgSe₄ tetrahedron, angles 101 to 114°]", "Ga": "4 Se at 2.43 Å [GaSe₄ tetrahedron, angles 107 to 116°]", "Se": "1 Cu at 2.41 Å, 1 Ga at 2.43 Å and 2 Hg at 2.65 Å"}, "lowest_mixture_of_other_formulas": [{"formula": "HgSe", "space_group": "P3_221", "share_of_atoms": 0.5, "formation_energy_eV_per_atom": -0.254, "structure_is_from": "the Materials Project"}, {"formula": "CuGaSe2", "space_group": "I-42d", "share_of_atoms": 0.5, "formation_energy_eV_per_atom": -0.561, "structure_is_from": "the Materials Project"}], "energy_above_that_mixture_meV_per_atom": 24}, "notes_on_the_results": {"notes": ["The states at the Fermi level are averaged over about 0.1 eV. The mesh of k-points doesn't resolve so few, so they and the Sommerfeld coefficient are only rough.", "Through its 4 Se, Cu shares corners with 8 Hg and 4 Ga. Through its 4 Se, Hg shares corners with 4 Cu, 4 Hg (Hg–Se–Hg 101°) and 4 Ga. Through its 4 Se, Ga shares corners with 4 Cu and 8 Hg.", "The formation energy is relative to fcc Cu, solid Hg, α-Ga and trigonal Se.", "The HgSe in the mixture lies 24 meV per atom below its usual form, which is in space group F-43m (COD 9000047).", "No lower state came from starting with parallel spins.", "Any gap is under 0.05 eV, as the valence and conduction bands touch or nearly do. They are at most 0.01 eV apart.", "With spin–orbit coupling any gap is at most 0.05 eV."]}, "run_times": {"relaxation_and_ground_state": ["The learned potential PET-MAD, first guess at the structure, which DFT may not use (8 atoms): 12 s on 4 vCPUs (Intel Xeon).", "r²SCAN+rVV10 single point, 5 runs (8 atoms): from 14 s (75 k-points, spin-polarised) to 26 s (432 k-points) on 4 vCPUs (Intel Xeon), summing to 92 s.", "r²SCAN+rVV10 relaxation (8 atoms, 200 k-points, 5 steps): 25 s on 4 vCPUs (Intel Xeon 6975P-C).", "r²SCAN+rVV10 single point with band energies, 2 runs (8 atoms, 245 k-points): 13 s (bands at 105 k-points) and 20 s (bands at 336 k-points) on 16 vCPUs (AMD EPYC).", "r²SCAN+rVV10 single point with band energies (8 atoms, 245 k-points, bands at 3 k-points): 14 s on 4 vCPUs (AMD EPYC).", "r²SCAN+rVV10 single point with density of states (8 atoms, 5×5×5 k-mesh, 10×10×10 k-mesh for the density of states): 17 s on 16 vCPUs (AMD EPYC).", "r²SCAN+rVV10+SOC single point with density of states (8 atoms, 5×5×5 k-mesh, 10×10×10 k-mesh for the density of states): 72 s on 16 vCPUs (AMD EPYC).", "r²SCAN+rVV10+SOC single point with band energies (8 atoms, 5×5×5 k-mesh, bands at 8 k-points): 14 s on 16 vCPUs (AMD EPYC).", "Together these used 46 vCPU-minutes."]}}